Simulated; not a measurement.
{"formula": "KPb2UCl8", "space_group": "P2/m", "property": "magnetic ground state among collinear orders", "method": {"name": "r²SCAN+U (U = 1 eV on uranium)", "program": "dft", "known_error": "On oxides and halides of Ce and uranium we have tested it on only two measured magnets, which are too few to give its error."}, "notes": ["The moments are spins alone, and a site's is that within a sphere whose radius is about 0.4 of its atom's shortest bond.", "The values with spin–orbit coupling rest on a further run, with no atom moved and the spins started along c. All the others leave it out. A small change in an actinide's spin doesn't show that the coupling matters little.", "The moments on uranium are the spins alone, without the orbital moment, which opposes the spin and is usually as large or larger. The real moments on uranium, and their order, may be quite different, or they may vanish.", "Without spin–orbit coupling, the gap in r²SCAN+U of a compound of Pb, Bi or Po can be far wider than the real one, as it is in PbTe and Bi₂Te₃.", "With spin–orbit coupling a gap in r²SCAN+U is usually too narrow, so it needn't be nearer the real one than the gap without."], "caution": "Some of these results are doubtful; see the notes after them.", "values": {"magnetic_order": "ferromagnetic", "kind_of_order_is_decided_in_this_method": false, "net_moment_μB_per_formula_unit": 3.0, "magnetisation_T": 0.087, "site_moments_μB": {"U": 2.72}, "with_spin_orbit": {"sizes_of_spin_moments_μB": {"U": 2.6}, "net_spin_moment_μB_per_formula_unit": 2.89}, "without_it_on_the_same_k_points": {"sizes_of_spin_moments_μB": {"U": 2.72}, "net_spin_moment_μB_per_formula_unit": 3.0}, "list_of_orders": [{"order": "spins opposed in all of the U–U pairs at 6.59 Å, all at 6.80 Å and none at 8.92 Å", "energy_meV_per_magnetic_atom": -0.3}, {"order": "spins opposed in all of the U–U pairs at 6.59 Å, all at 6.80 Å and all at 8.92 Å", "energy_meV_per_magnetic_atom": -0.2}, {"order": "spins opposed in none of the U–U pairs at 6.59 Å, all at 6.80 Å and all at 8.92 Å", "energy_meV_per_magnetic_atom": -0.2}, {"order": "spins opposed in none of the U–U pairs at 6.59 Å, all at 6.80 Å and none at 8.92 Å", "energy_meV_per_magnetic_atom": -0.1}, {"order": "parallel spins", "energy_meV_per_magnetic_atom": 0}]}, "structure": {"cell": {"a": 6.587, "b": 8.924, "c": 6.802, "beta": 90.54}, "sites": [["K", "1a", 0, 0, 0], ["Pb", "2l", 0.5, 0.2442, 0.5], ["U", "1b", 0, 0.5, 0], ["Cl", "2m", 0.2708, 0, 0.6365], ["Cl", "2n", 0.2463, 0.5, 0.667], ["Cl", "4o", 0.2414, 0.2736, 0.1539]], "relaxed_in": "r²SCAN+U (U = 1 eV on uranium)", "starting_structure": "a calculated one from the Alexandria database"}, "ground_state": {"method": "r²SCAN+U", "program": "dft", "energy_above_hull_meV_per_atom": 56}, "notes_on_the_results": {"notes": ["By their coarse meshes of k-points, the list's energies can be several meV off.", "The lowest orders that were compared lie within 1 meV per magnetic atom of each other, so in this method the crystal would order only below about 10 K, if at all, unless other pairs of spins couple more strongly.", "The magnetic order is undecided, since the lowest states are too close to rank with confidence. One of them has opposed spins and no net moment, and the values are for another.", "This is the lowest state found from nine collinear starts. The list's distances and energies, per U, are from rougher runs with fewer k-points, on the structure relaxed from parallel spins. With the full k-points, and relaxed only where that promised a gain, the best other state lies 0.1 meV per U higher. The list leaves out further states, from 0.0 up.", "The electrons with a U may settle in several states, and this is the lowest that a search found in this cell. A run that starts from free atoms' orbitals, with high parallel spins, ends instead in another insulating state. That lies 8 meV per atom above the lowest state that a search of the orbitals finds, with both on a starting guess that a learned potential had relaxed and DFT hadn't."]}}